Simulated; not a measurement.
{"subject": "InP with Ga on 3.12% of the In sites (6.1×10²⁰ cm⁻³)", "series": ["Dopants on 3.12% of the In sites of InP (6.1×10²⁰ cm⁻³)", "Ga on In in InP"], "host": {"name": "InP", "space_group": "F-43m", "conventional_vectors_ang": {"a": [5.886, 0.0, 0.0], "b": [0.0, 5.886, 0.0], "c": [0.0, 0.0, 5.886]}, "about": "Its lattice was relaxed beforehand in our DFT code, with r²SCAN+rVV10.", "conduction_edge_at": "Γ", "valence_edge_at": "Γ"}, "cell": {"about": "One neutral dopant in a periodic cell with the undoped lattice, so the dopants form an ordered array, all of them substitutional, with no pairs, clusters or compensating defects. It doesn't show whether so much can be dissolved, or how much of it would be active in a real sample. In particular, one neutral dopant can't form a negative DX centre by taking another's electron.", "formula": "In31P32Ga", "nearest_dopants_apart_ang": 11.8, "vectors_ang": [[11.771, 0.0, 0.0], [0.0, 11.771, 0.0], [0.0, 0.0, 11.771]]}, "structure": {"method": "r²SCAN in VASP 6.6.1 (our patched build), on a k-mesh of 3×3×3, through Γ, with our own optimiser. PBEsol first relaxed 6 starts with no symmetry in a cell of 64 atoms: the dopant on its site, with its neighbours moved out or in, with a bond broken in either of two ways, and shaken. r²SCAN then relaxed the lowest few there, each with the symmetry that it nearly had, and the best once more with no symmetry and a bond stretched. A form with less symmetry is taken only if it's lower by about 0.03 eV. In r²SCAN, a dopant whose valence differs from the replaced atom's began with a moment, and unless one is given lost it, or was lower without it. A hybrid's own relaxation, which wasn't run, might trap a carrier that this leaves free.", "site": "In site, beside 4 P", "point_group": "-43m", "keeps_the_site's_symmetry": true, "dopant's_move_ang": 0.0, "bonds_ang": ["P 2.405", "P 2.405", "P 2.405", "P 2.405"], "the_replaced_atom's_bonds_ang": ["P 2.549", "P 2.549", "P 2.549", "P 2.549"], "atoms_near_the_dopant_ang": ["Ga 0.000 0.000 0.000", "P 1.388 1.388 1.388", "P 1.388 -1.389 -1.389", "P -1.389 1.388 -1.389", "P -1.389 -1.389 1.388", "In -0.001 2.916 2.916", "In 0.001 2.916 -2.915", "In 0.001 -2.915 2.916", "In -0.001 -2.915 -2.915", "In 2.916 -0.001 2.916", "In 2.916 0.001 -2.915", "In 2.916 2.916 -0.001", "In 2.916 -2.915 0.001", "In -2.915 0.001 2.916", "In -2.915 -0.001 -2.915", "In -2.915 2.916 0.001", "In -2.915 -2.915 -0.001"]}, "lattice_strain": {"method": "r²SCAN in VASP 6.6.1 (our patched build): the doped cell's stress, less the undoped cell's and corrected for the plane waves' cutoff and the forces left on its atoms, over the host's stiffness. This is the strain that would free the cell, to first order, averaged over the dopant's orientations. It includes the free carriers' own effect. The bands below are at the undoped lattice, and the gap's further change is the undoped host's under this strain, in r²SCAN.", "known_error": "Against measured lattices, for 17 dopants in Si, Ge, diamond, GaAs, GaSb and two oxides, the median error in the strain over the dopants' density was 0.25 Å³, or 9%, with every sign right, which passed our check. In those oxides, Nb's in SrTiO₃ was 1% too large, and Sn's in In₂O₃ 37% too small. It has no layered host.", "mean_linear_strain_percent": -0.24, "linear_strain_over_the_dopants'_density_ang3": -3.91, "gap's_further_change_eV": 0.042}, "bands": {"method": "Each method is a self-consistent run in VASP 6.6.1 (our patched build) on the structure above, with a Gaussian smearing of 0.08 eV and no spin–orbit coupling. Our own script unfolds its orbitals by projecting them on the host's Bloch states. A doped cell's band edge is where most of the weight of the host's edge state has gone, so the dopant's own states may lie in the gap beyond it. Where the dopant splits degenerate states, an edge or valley is the mean of those that fold onto one k-point of the cell. Changes are from the same cell with no dopant, and an edge's own shift is against the mean potential at the cores of the host's atoms beyond the dopant's neighbours. A share on an atom is that of the weight within all the atoms' spheres. Carriers count as free where over half of their orbital (or 35%, if that gives a whole number of them) lies on the host's few states nearest the edge, or nearly all on its nearest dozen, and the edge itself holds some. Two filled orbitals that share one such state evenly count as one. The plane waves reach 430 eV, with the PAW files Ga_d_GW, In_d_GW and P_GW. The array folds host states near the conduction edge onto each other, and the dopant's self-consistent potential mixes them. The scattering potential is the root-mean-square matrix element between those that first become nearly level, about 0.90 eV from the edge and 0.93 Å⁻¹ apart, times the cell's volume. Where a second band is nearly level at the same wavevector, the mean includes the element with it too, which may be zero by symmetry. In the Born approximation the rate of scattering between them goes as its square. It isn't a mobility, and says nothing of scattering between other states. It's left out where the dopant mixes them strongly with further levels.", "known_error": "For 11 isovalent dopants in tetrahedral hosts and In₂O₃, HSE06's change of gap, with the lattice free, always had the measured sign, and a median error of 0.02 eV, or 18% (15 to 34% in the meta-GGAs). It missed our check on the differences between one host's dopants. In our tests on F in ZnO and Al in Si, a cutoff of 620 eV with finer grids moved the meta-GGAs' change of gap, Fermi level and mass by at most 1%. For Al in 54 atoms of Si, a finer k-mesh moved HSE06's by 3%, 1% and under 1%. The array's shape matters. For 147 dopants in two shapes of cell, scaled to one concentration, r²SCAN's change of gap differed by a median of 0.012 eV (28% of it), and for one in ten by over 0.04 eV, or more than its own size. ", "HSE06, a screened hybrid": {"k_mesh": "2×2×2, shifted off Γ", "spin": "It was run without spin.", "outcome": "It gives no free carriers.", "undoped_gap_eV": 1.397, "gap_change_eV": -0.022, "conduction_edge": {"shift_eV": -0.029, "weight_kept_percent": 99, "on_the_dopant_percent": 2.0}, "valence_edge": {"shift_eV": -0.007, "weight_kept_percent": 99, "on_the_dopant_percent": 0.5}, "gap_between_the_cell's_filled_and_empty_bands_at_the_k_points_run_eV": 1.375, "conduction_band_at_the_level_that_one_electron_for_each_dopant_would_reach": {"slope_over_the_undoped_band's": 1.0, "at_each_pair_of_k_points": [1.0, 1.0, 1.0, 1.0], "with_only_the_seven_nearest_put_down_to_the_array": 1.0, "with_the_array's_own_slowing": 0.99, "weight_kept_percent": 99, "on_the_dopant_percent": 2.1, "mostly_in_its_shell": "s", "on_the_replaced_atom_when_undoped_percent": 1.8}, "scattering_potential_for_electrons_eV_ang3": 63.0}, "r²SCAN, a meta-GGA": {"k_mesh": "6×6×6, shifted off Γ", "spin": "It was run without spin.", "outcome": "It gives no free carriers.", "gap_change_eV": -0.025, "conduction_edge": {"shift_eV": -0.031, "weight_kept_percent": 99, "on_the_dopant_percent": 2.1}, "valence_edge": {"shift_eV": -0.007, "weight_kept_percent": 99, "on_the_dopant_percent": 0.5}, "gap_between_the_cell's_filled_and_empty_bands_at_the_k_points_run_eV": 1.058, "conduction_band_at_the_level_that_one_electron_for_each_dopant_would_reach": {"slope_over_the_undoped_band's": 1.0, "at_each_pair_of_k_points": [1.0, 1.0, 1.0, 1.0], "with_only_the_seven_nearest_put_down_to_the_array": 1.0, "with_the_array's_own_slowing": 0.98, "weight_kept_percent": 99, "on_the_dopant_percent": 1.9, "mostly_in_its_shell": "s", "on_the_replaced_atom_when_undoped_percent": 1.9}, "scattering_potential_for_electrons_eV_ang3": 66.0}, "TASK, a meta-GGA made for band gaps": {"k_mesh": "6×6×6, shifted off Γ", "spin": "It was run without spin.", "outcome": "It gives no free carriers.", "gap_change_eV": -0.031, "conduction_edge": {"shift_eV": -0.038, "weight_kept_percent": 98, "on_the_dopant_percent": 2.8}, "valence_edge": {"shift_eV": -0.007, "weight_kept_percent": 99, "on_the_dopant_percent": 0.5}, "gap_between_the_cell's_filled_and_empty_bands_at_the_k_points_run_eV": 1.804, "conduction_band_at_the_level_that_one_electron_for_each_dopant_would_reach": {"slope_over_the_undoped_band's": 0.99, "at_each_pair_of_k_points": [0.99, 0.99, 0.99, 1.0], "with_only_the_seven_nearest_put_down_to_the_array": 0.99, "with_the_array's_own_slowing": 0.97, "weight_kept_percent": 99, "on_the_dopant_percent": 1.8, "mostly_in_its_shell": "s", "on_the_replaced_atom_when_undoped_percent": 1.7}, "scattering_potential_for_electrons_eV_ang3": 71.0}, "LAK, a meta-GGA made for gaps and bonding": {"k_mesh": "6×6×6, shifted off Γ", "spin": "It was run without spin.", "outcome": "It gives no free carriers.", "gap_change_eV": -0.03, "conduction_edge": {"shift_eV": -0.035, "weight_kept_percent": 98, "on_the_dopant_percent": 2.4}, "valence_edge": {"shift_eV": -0.005, "weight_kept_percent": 99, "on_the_dopant_percent": 0.5}, "gap_between_the_cell's_filled_and_empty_bands_at_the_k_points_run_eV": 1.576, "conduction_band_at_the_level_that_one_electron_for_each_dopant_would_reach": {"slope_over_the_undoped_band's": 1.0, "at_each_pair_of_k_points": [1.0, 1.0, 1.0, 0.99], "with_only_the_seven_nearest_put_down_to_the_array": 1.0, "with_the_array's_own_slowing": 0.98, "weight_kept_percent": 98, "on_the_dopant_percent": 2.2, "mostly_in_its_shell": "s", "on_the_replaced_atom_when_undoped_percent": 1.9}, "scattering_potential_for_electrons_eV_ang3": 73.0}, "agreement": "The methods agree on the number of free carriers. At the undoped lattice the gap narrows in HSE06, r²SCAN, TASK and LAK."}, "run_times": ["PBEsol relaxation of a doped cell in VASP, 6 runs (64 atoms): 128 to 302 s each on 16 vCPUs (AMD EPYC, Intel Xeon).", "r²SCAN relaxation of a doped cell in VASP, 2 runs (64 atoms): 649 to 2,593 s each on 32 vCPUs (AMD EPYC).", "r²SCAN stress of the doped cell in VASP (64 atoms): 1,705 s on 32 vCPUs (AMD EPYC).", "r²SCAN stress of the undoped cell in VASP (64 atoms): 2,701 s on 32 vCPUs (AMD EPYC).", "r²SCAN bands of the doped cell in VASP (64 atoms): 908 s on 32 vCPUs (AMD EPYC).", "r²SCAN bands of the undoped cell in VASP (64 atoms): 2,299 s on 32 vCPUs (AMD EPYC).", "TASK bands of the doped cell in VASP (64 atoms): 1,897 s on 32 vCPUs (AMD EPYC).", "TASK bands of the undoped cell in VASP (64 atoms): 1,338 s on 32 vCPUs (AMD EPYC).", "LAK bands of the doped cell in VASP (64 atoms): 1,943 s on 32 vCPUs (AMD EPYC).", "LAK bands of the undoped cell in VASP (64 atoms): 1,825 s on 32 vCPUs (AMD EPYC).", "HSE06 bands of the doped cell in VASP (64 atoms): 10,592 s on 32 vCPUs (AMD EPYC).", "HSE06 bands of the undoped cell in VASP (64 atoms): 7,069 s on 32 vCPUs (AMD EPYC)."]}